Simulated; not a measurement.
{"formula": "MgCd2S3", "space_group": "Imm2", "property": "point defect", "of": {"defect": "Tb on Cd's site"}, "method": {"name": "r²SCAN supercell at one k-point, searched from several starting structures in PBEsol, corrected for its size, and set against HSE06's band edges, with the 4f electrons of Tb held in the core, as many as Tb³⁺ has", "program": "VASP 6.6.1, with our DFT code for the band edges and the permittivity, and pydefect 0.10.1 for the correction", "known_error": "This sort of defect wasn't checked systematically, but donors' levels deeper than 0.1 eV were 0.4 eV from measured ones on average, and anion vacancies' 0.6 eV; any level at which the 4f shell of Tb gains or loses an electron is missing, and so is any charge that needs one; formation energies were 0.5 eV off for Schottky and Frenkel pairs, nearly all in halides, and a like calculation of neutral oxygen vacancies was 0.8 eV off."}, "notes": ["Charges from +1 to −1 were calculated, in a supercell of 48 atoms whose images lie 10.1 Å apart. There, at one mean-value k-point, away from Γ, VASP relaxed ten defect structures with PBEsol, and then, with r²SCAN, the best at each charge that the defect held. A relaxation stops, often at its first step in the second functional, once it is predicted to gain under 4 meV more in the first or 8 meV in the second, and that gain is counted. One that runs out of steps may have up to 50 meV left. The size correction (after Kumagai and Oba) uses a static permittivity of 7.9 to 8.0 by axis.", "The remaining notes are on the crystal's structure and ground state.", "The gap in r²SCAN is typically 20 to 30% too narrow, by our tests."], "caution": "Some of these results are doubtful; see the notes after them.", "values": {"host_band_gap_eV": 2.78, "stable_charges": [1, 0], "transition_levels": [{"charges": "+1/0", "above_valence_band_eV": 2.73, "below_conduction_band_eV": 0.05, "kind": "shallow donor"}], "formation_energy_with_fermi_level_at_valence_band_top_eV": {"+1": -1.04, "0": 1.7}, "formation_energy_with_fermi_level_in_mid_gap_eV": 0.35, "growth_for_these_energies": {"favours_the_defect": "most", "chemical_potentials_from_elements_at_0_K_eV": {"Tb": -3.6, "Cd": 0.0}, "in_equilibrium_with": ["the phases into which the crystal would decompose, in its place", "elemental Cd", "solid CdS from the Materials Project", "solid Tb₂S₃ from the Materials Project"]}}, "structure": {"cell": {"a": 4.107, "b": 12.308, "c": 5.796}, "sites": [["Mg", "2a", 0, 0, 0], ["Cd", "4d", 0, 0.3347, 0.0031], ["S", "2b", 0, 0.5, 0.2676], ["S", "4d", 0, 0.162, 0.2444]], "relaxed_in": "r²SCAN", "starting_structure": "a calculated one from the Alexandria database"}, "ground_state": {"method": "r²SCAN", "program": "our DFT code", "energy_above_hull_meV_per_atom": 12, "magnetic_order": "none"}, "notes_on_the_results": {"notes": ["Aligned by the mean electrostatic potential, HSE06's valence-band top lies 0.40 eV below r²SCAN's, and its conduction-band bottom 0.14 eV above r²SCAN's, whose gap is 2.24 eV with the supercell's settings. Unless it is said below, a deep level stays put while those edges move, so its depth changes by that edge's shift.", "The level (+1/0) is shallow: no deeper state of its electron was found by a search that began in PBEsol, and a hydrogen-like model with a calculated band mass of 0.22 free-electron masses binds it by roughly 0.047 eV.", "At a charge of +1, it has 4 S at 2.62 Å, where Cd had 4 S at 2.54 Å.", "These energies put the crystal 12 meV per atom above its competing phases of other formulas, which is within the functional's error, so it is taken as level with them, which narrows the chemical potentials' range or fixes them.", "The 4f electrons of Tb are held in the core, so any band edge, level or trapping that they would bring is left out. At a charge of −1 the extra electrons spread widely from each of the search's usual starting structures that settled in PBEsol, whose conduction band lies too low. So three distorted starting structures were relaxed again at a k-point where that band lies 0.78 eV higher. The lowest structure that kept those electrons localised was relaxed in r²SCAN at the usual k-point, and kept them there too.", "With the Fermi level at the valence-band top, the formation energy is 5.44 eV at a charge of −1. By these runs that charge is never stable, and in a larger cell the defect may not keep it.", "With the Fermi level less than 1.04 eV above the valence-band top its energy is below zero, so it would form until it had pushed the Fermi level back.", "Only the nearest neighbours are listed, so longer bonds may be left out. HSE06 often makes so wide a gap too narrow, by a few tenths of an eV or, in the widest, by over 2 eV, so levels may lie further from one edge or both than is given, and one just inside the true gap may be missed. The edges' error also passes into the formation energies of charged states, and of those with a shallow or localised carrier.", "Another form of this crystal is 5 meV per atom lower, so this one may be unstable to a distortion that this supercell can't hold."]}, "run_times": {"this_property": ["Our DFT code, r²SCAN single point (6 atoms, 64 k-points): 7 s on 4 vCPUs (AMD EPYC).", "Our DFT code, HSE06 single point (6 atoms, 72 k-points): 27 s on 16 vCPUs (AMD EPYC).", "Our DFT code, r²SCAN single point with band energies (6 atoms, 135 k-points, bands at 4 k-points): 7 s on 4 vCPUs (AMD EPYC).", "Our DFT code, r²SCAN DFPT Γ-point phonons, permittivity and Born charges with their ground state (6 atoms, 120 k-points, further k-points of its own for the field's response): 30 s on 16 vCPUs (AMD EPYC).", "pydefect, finite-size charge corrections, 10 runs: 2 to 3 s each on 4 vCPUs (AMD EPYC), summing to 21 s.", "Its runs, timed or not, include those on the perfect crystal, and any on an element, but not those behind its hull of competing phases."]}}